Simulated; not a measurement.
{"material": "amorphous SiO₂/largely crystalline HfO₂ with an oxide layer of 75% Tl and 25% Al", "family": "dipole layers between amorphous silica and largely crystalline hafnia", "design": {"dopant": "Al", "codopant": "Tl", "share": 75}, "added_cations_1e14_per_cm2": {"Al": 1.81, "Tl": 5.44}, "method": "Learned potentials made this structure. NEP89 quenched the two films, and PET-MAD relaxed them, and then, with every mass set to 25 u, melted the middle of the stack at 5000 K, held it at 3200 K for 4.5 ps, cooled it to 1400 K in 9 ps and then to 100 K, and relaxed it. r²SCAN at 500 eV (PAW, Γ point, dipole correction) then relaxed it for up to 12 steps, towards 0.12 eV/Å. Atoms tagged 0 stayed where the potentials put them, and those tagged 2 moved as one body. The undoped stacks' and crystalline oxides' values were calculated beforehand in the DFT code, with the same PAW files. A threshold shift is the vacuum step of a blank, which is the same stack with a layer of HfO₂, less this stack's.", "check_against_measurements": "This method missed its check: for six elements, differences between mean shifts were 0.32 V off, where 0.25 was allowed and predicting no change gives 0.44. That supports a large change's direction, and not its size. The other quantities are unchecked. Measured with Al alone, in other stacks: +40 mV for each 10¹⁴/cm² (Suarez-Segovia et al., IEEE Electron Device Letters), and +0.12 V for 0.56 nm of its oxide (Zheng et al., IEEE Transactions on Electron Devices, 2022). No measured shift was compared for Tl.", "limits": "There is no silicon channel, gate metal or fixed charge, and the layer was put at the interface by hand. The potentials have no explicit long-range electrostatics. PET-MAD's energies favour large dipoles more than r²SCAN's do, so it probably exaggerates differences between layers. The slab's free faces can set its gap. The melt's height is fixed by an assumed volume for each oxide, which the added thickness mostly repeats.", "note": "This is one small glass. Its step scatters from glass to glass by 0.6 to 1.2 V, depending on the layer, so only the mean of many is a prediction. A state's shares are as the DFT code divides it among the atoms, and another division would give other shares.", "zero_of_the_shifts": "The blank only adds HfO₂ to HfO₂, which should shift nothing, yet its vacuum step lies 0.26 ± 0.05 V from that of the stack with no layer, for an unknown cause. So the zero of these shifts is unsure by about that much, and those from the blank were mostly more negative than the measured ones.", "threshold_shift_of_all_cells_V": {"mean": -1.077, "standard_error": 0.091, "cells": 123, "mean_from_the_stack_with_no_layer": -0.815}, "r2SCAN": {"vacuum_step_hafnia_less_silica_eV": 0.21, "slab_gap_eV": 3.738, "highest_filled_state_shares": {"O": 0.95, "Si": 0.0, "Hf": 0.05, "Al": 0.0, "Tl": 0.0}, "lowest_empty_state_shares": {"O": 0.38, "Si": 0.05, "Hf": 0.07, "Al": 0.0, "Tl": 0.5}, "threshold_shift_V": -1.76, "largest_force_left_eV_per_angstrom": 0.053, "dopants": {"Al": {"effective_coordination_number": 3.95, "oxygen_bond_angstrom": 1.745, "share_of_its_oxygens_on_Si": 0.5, "share_of_its_oxygens_on_Hf": 0.5}, "Tl": {"effective_coordination_number": 3.05, "oxygen_bond_angstrom": 2.586, "share_of_its_oxygens_on_Si": 0.61, "share_of_its_oxygens_on_Hf": 0.56}}, "Si_O_Si_bridges": 41, "oxygens_on_one_Si": 14, "O_O_bonds": 0}, "structure_from_the_learned_potentials": {"cell_angstrom": [10.5, 10.5, 29.0], "elements": "O O Si O O O O O O O Si O O O Si Si O O Si Si O O Si Si O O Si O Si Si O Si Si Si Si Si O Si Si O Si O Si O O O O O Si O O O O O O Si O O O O O O O Si O O Si O O O O O Hf O O Hf O O O O O Hf Hf Hf O Hf O O O O Hf O O O Hf O O Hf Hf O O O O O O O Hf O O O Hf Hf Hf O O O O O O O O Hf O O O Hf Hf Hf O Hf O Hf O O Hf O O O O Hf Hf Hf O O O O Al Tl O O Tl Al Tl O Tl O Tl Tl", "tags": "01011101001011010000100101111100011100000000010100001111011111011111100021121221221111222221221111221121121221112112212122112112122221121122122111111111111111", "positions_angstrom": [[8.918, 8.432, 8.371], [4.825, 0.585, 16.387], [9.775, 1.052, 7.137], [7.793, 10.169, 10.127], [9.664, 8.586, 10.946], [5.508, 0.661, 11.079], [4.837, 8.443, 7.969], [0.119, 6.297, 12.707], [6.283, 1.078, 8.584], [0.777, 1.049, 6.55], [5.967, 7.226, 11.14], [5.702, 6.305, 5.54], [0.89, 0.004, 10.669], [4.968, 6.632, 9.978], [7.134, 6.383, 6.412], [3.451, 10.267, 16.643], [3.78, 4.45, 5.285], [2.109, 9.531, 5.425], [1.842, 8.138, 6.266], [5.511, 2.351, 7.939], [0.754, 3.012, 15.538], [2.535, 3.349, 7.239], [4.111, 5.93, 5.936], [8.855, 3.337, 10.413], [6.579, 3.515, 7.716], [3.417, 10.214, 12.497], [0.535, 1.34, 9.871], [2.872, 5.991, 13.083], [0.518, 9.221, 11.551], [8.427, 8.699, 9.907], [4.159, 5.885, 7.56], [8.142, 3.76, 7.438], [2.794, 3.078, 8.808], [0.517, 2.508, 13.984], [1.578, 7.009, 12.786], [9.844, 4.867, 12.91], [8.94, 2.442, 6.837], [2.239, 0.499, 6.123], [9.228, 8.556, 6.78], [8.087, 7.658, 6.01], [5.133, 6.892, 8.403], [8.111, 5.044, 6.413], [3.501, 2.99, 5.974], [4.367, 2.756, 9.008], [4.866, 2.257, 6.464], [10.258, 2.54, 10.638], [2.849, 6.98, 5.617], [4.308, 6.856, 15.483], [3.508, 9.333, 8.298], [3.264, 0.193, 7.404], [6.653, 6.576, 7.955], [2.259, 8.384, 7.835], [7.363, 7.596, 10.38], [1.624, 7.97, 11.475], [0.598, 3.83, 13.004], [4.404, 9.943, 11.29], [0.204, 7.961, 6.323], [2.351, 4.298, 9.735], [7.592, 2.293, 10.586], [6.173, 6.279, 12.392], [5.301, 8.63, 11.647], [9.469, 2.037, 14.06], [8.663, 4.085, 8.949], [6.797, 0.925, 10.125], [3.617, 9.71, 9.86], [8.924, 4.489, 11.571], [2.931, 6.561, 14.699], [1.941, 1.778, 9.267], [8.942, 4.806, 14.236], [9.102, 10.183, 6.528], [2.8, 1.732, 5.192], [9.939, 0.973, 8.757], [10.253, 7.948, 23.381], [4.981, 10.349, 20.144], [6.214, 5.709, 17.816], [6.752, 2.7, 23.384], [1.336, 3.463, 18.106], [1.506, 3.993, 23.756], [3.253, 1.224, 21.994], [3.741, 8.831, 17.422], [10.251, 9.199, 21.798], [3.253, 2.698, 23.382], [5.297, 2.475, 16.625], [10.137, 9.035, 19.706], [8.455, 10.408, 20.215], [8.734, 3.27, 15.706], [8.503, 1.554, 23.808], [3.253, 6.475, 21.996], [6.754, 6.474, 21.996], [8.501, 9.243, 23.756], [8.503, 5.362, 22.283], [9.737, 2.331, 19.263], [10.254, 6.477, 21.992], [1.502, 1.552, 23.806], [1.046, 1.435, 18.844], [1.936, 7.8, 14.208], [8.699, 1.474, 16.58], [10.058, 4.358, 19.126], [3.253, 7.948, 23.383], [5.002, 1.552, 23.807], [1.482, 10.399, 20.188], [6.776, 3.231, 15.53], [10.252, 1.226, 21.995], [6.99, 10.066, 18.071], [8.49, 7.961, 19.382], [5.003, 6.802, 23.808], [4.637, 6.89, 17.617], [6.752, 9.198, 21.799], [10.252, 3.949, 21.801], [2.694, 0.44, 17.968], [6.752, 9.02, 19.687], [8.232, 1.086, 18.434], [6.754, 7.947, 23.383], [5.031, 7.875, 19.331], [3.889, 3.139, 15.367], [4.998, 3.993, 23.756], [8.499, 3.994, 23.758], [1.677, 1.565, 13.479], [6.753, 1.225, 21.996], [1.484, 5.213, 20.129], [8.505, 6.802, 23.808], [5.003, 0.112, 22.283], [0.08, 6.104, 18.156], [3.977, 3.335, 17.912], [3.252, 3.948, 21.798], [3.078, 3.942, 19.655], [6.674, 4.422, 19.291], [1.501, 0.113, 22.28], [4.928, 4.844, 20.138], [5.002, 5.363, 22.284], [5.002, 9.242, 23.756], [8.501, 0.114, 22.283], [6.752, 3.947, 21.8], [6.691, 2.59, 18.457], [3.307, 9.463, 19.538], [1.501, 9.243, 23.754], [2.536, 10.196, 15.354], [8.408, 5.062, 20.076], [3.253, 9.197, 21.799], [10.253, 2.698, 23.384], [2.386, 3.856, 16.403], [1.502, 5.363, 22.284], [1.501, 6.802, 23.808], [2.033, 5.585, 15.589], [0.56, 9.67, 13.088], [1.591, 8.098, 19.4], [1.581, 6.477, 18.864], [3.164, 3.496, 12.024], [3.058, 5.834, 18.136], [2.142, 2.343, 20.159], [9.018, 10.2, 14.853], [2.129, 10.389, 13.671], [0.866, 6.019, 9.195], [8.888, 4.236, 17.468], [6.327, 3.85, 12.978], [10.154, 10.39, 18.268], [6.481, 7.705, 14.259], [8.784, 6.85, 16.833]]}, "structure_after_r2SCAN": {"cell_angstrom": [10.5, 10.5, 29.0], "elements": "O O Si O O O O O O O Si O O O Si Si O O Si Si O O Si Si O O Si O Si Si O Si Si Si Si Si O Si Si O Si O Si O O O O O Si O O O O O O Si O O O O O O O Si O O Si O O O O O Hf O O Hf O O O O O Hf Hf Hf O Hf O O O O Hf O O O Hf O O Hf Hf O O O O O O O Hf O O O Hf Hf Hf O O O O O O O O Hf O O O Hf Hf Hf O Hf O Hf O O Hf O O O O Hf Hf Hf O O O O Al Tl O O Tl Al Tl O Tl O Tl Tl", "tags": "01011101001011010000100101111100011100000000010100001111011111011111100021121221221111222221221111221121121221112112212122112112122221121122122111111111111111", "positions_angstrom": [[8.918, 8.432, 8.371], [4.593, 0.475, 16.333], [9.775, 1.052, 7.137], [7.763, 10.154, 10.126], [9.642, 8.558, 10.91], [5.482, 0.69, 11.073], [4.837, 8.443, 7.969], [0.018, 6.256, 12.666], [6.283, 1.078, 8.584], [0.777, 1.049, 6.55], [5.945, 7.256, 11.151], [5.702, 6.305, 5.54], [0.883, -0.029, 10.639], [4.965, 6.634, 9.98], [7.134, 6.383, 6.412], [3.237, 10.125, 16.593], [3.78, 4.45, 5.285], [2.109, 9.531, 5.425], [1.842, 8.138, 6.266], [5.511, 2.351, 7.939], [0.57, 2.832, 15.491], [2.535, 3.349, 7.239], [4.111, 5.93, 5.936], [8.84, 3.319, 10.406], [6.579, 3.515, 7.716], [3.386, 10.227, 12.482], [0.535, 1.33, 9.873], [2.758, 5.878, 13.007], [0.503, 9.172, 11.5], [8.4, 8.686, 9.896], [4.159, 5.885, 7.56], [8.142, 3.76, 7.438], [2.794, 3.078, 8.808], [0.349, 2.415, 13.919], [1.492, 6.938, 12.737], [9.739, 4.834, 12.911], [8.94, 2.442, 6.837], [2.239, 0.499, 6.123], [9.228, 8.556, 6.78], [8.087, 7.658, 6.01], [5.133, 6.892, 8.403], [8.111, 5.044, 6.413], [3.501, 2.99, 5.974], [4.367, 2.756, 9.008], [4.866, 2.257, 6.464], [10.251, 2.532, 10.632], [2.849, 6.98, 5.617], [4.146, 6.643, 15.445], [3.508, 9.333, 8.298], [3.264, 0.193, 7.404], [6.653, 6.576, 7.955], [2.259, 8.384, 7.835], [7.334, 7.588, 10.363], [1.585, 7.899, 11.421], [0.471, 3.782, 13.013], [4.376, 9.977, 11.272], [0.204, 7.961, 6.323], [2.345, 4.297, 9.726], [7.586, 2.276, 10.574], [6.135, 6.401, 12.465], [5.281, 8.675, 11.606], [9.312, 1.919, 13.931], [8.663, 4.085, 8.949], [6.782, 0.92, 10.127], [3.591, 9.732, 9.849], [8.856, 4.475, 11.546], [2.774, 6.391, 14.642], [1.939, 1.777, 9.266], [8.793, 4.726, 14.2], [9.102, 10.183, 6.528], [2.8, 1.732, 5.192], [9.939, 0.973, 8.757], [9.927, 7.763, 23.282], [4.668, 10.175, 20.04], [5.919, 5.478, 17.786], [6.426, 2.515, 23.284], [1.067, 3.291, 18.039], [1.18, 3.808, 23.656], [2.927, 1.04, 21.895], [3.531, 8.669, 17.317], [9.925, 9.014, 21.698], [2.927, 2.514, 23.282], [5.058, 2.364, 16.538], [9.842, 8.834, 19.606], [8.143, 10.24, 20.104], [8.501, 3.1, 15.594], [8.177, 1.369, 23.709], [2.927, 6.291, 21.897], [6.428, 6.29, 21.896], [8.175, 9.058, 23.656], [8.177, 5.178, 22.184], [9.442, 2.14, 19.143], [9.928, 6.292, 21.893], [1.176, 1.367, 23.707], [0.746, 1.244, 18.739], [1.853, 7.685, 14.168], [8.444, 1.29, 16.443], [9.764, 4.173, 19.039], [2.927, 7.764, 23.284], [4.676, 1.368, 23.708], [1.14, 10.207, 20.082], [6.55, 3.102, 15.418], [9.926, 1.041, 21.896], [6.704, 9.871, 17.954], [8.176, 7.782, 19.304], [4.677, 6.618, 23.708], [4.366, 6.682, 17.581], [6.426, 9.013, 21.7], [9.926, 3.765, 21.702], [2.421, 0.254, 17.894], [6.454, 8.854, 19.592], [7.955, 0.884, 18.303], [6.428, 7.763, 23.283], [4.722, 7.689, 19.276], [3.662, 3.07, 15.29], [4.673, 3.809, 23.657], [8.173, 3.81, 23.658], [1.533, 1.518, 13.368], [6.427, 1.041, 21.897], [1.171, 5.041, 20.025], [8.179, 6.617, 23.709], [4.677, -0.072, 22.184], [-0.259, 5.956, 18.084], [3.711, 3.14, 17.847], [2.926, 3.764, 21.699], [2.751, 3.74, 19.576], [6.347, 4.19, 19.286], [1.176, -0.072, 22.181], [4.589, 4.677, 20.056], [4.676, 5.178, 22.184], [4.676, 9.058, 23.657], [8.175, -0.071, 22.184], [6.426, 3.763, 21.701], [6.424, 2.406, 18.352], [3.003, 9.278, 19.458], [1.175, 9.058, 23.655], [2.342, 10.112, 15.287], [8.096, 4.858, 19.974], [2.927, 9.012, 21.699], [9.927, 2.514, 23.284], [2.162, 3.737, 16.366], [1.176, 5.178, 22.184], [1.176, 6.618, 23.709], [1.806, 5.427, 15.46], [0.529, 9.59, 13.034], [1.31, 7.911, 19.279], [1.269, 6.292, 18.749], [3.089, 3.326, 12.102], [2.742, 5.632, 18.004], [1.821, 2.138, 20.074], [8.984, 10.016, 14.824], [2.046, 10.374, 13.607], [0.828, 5.964, 9.217], [8.674, 4.041, 17.335], [6.244, 3.987, 12.932], [9.846, 10.18, 18.149], [6.052, 8.041, 14.281], [8.355, 6.626, 16.802]]}, "run_times": ["melt and quench of 2 cells with the learned potential PET-MAD, 64 runs (158 atoms): 2,006 to 5,754 s each on 4 vCPUs (AMD EPYC, Intel Xeon).", "r²SCAN relaxation, 123 runs (158 atoms): 98 to 1,261 s each on 16 vCPUs (AMD EPYC, Intel Xeon).", "HSE06 single point, 4 runs (158 atoms): 378 to 661 s each on 16 vCPUs (AMD EPYC, Intel Xeon)."]}